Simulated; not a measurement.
{"formula": "Hf3Pd2Zn", "space_group": "P4mm", "property": "orbital make-up of the electronic states", "method": {"name": "r²SCAN, with Löwdin's projections of the states", "program": "our DFT code", "known_error": "In our tests on 61 crystals, our DFT code and VASP agreed within 0.05 eV on a centre and 1 point on a share nine times in ten, but another choice of orbitals often changes a share by 10 to 60% of itself, and typically moves a centre by 0.1 eV, or by 0.3 for an early metal's d and 0.7 for a metal's p."}, "notes": ["Our DFT code projects the states on free atoms' orbitals, made orthogonal by Löwdin's method, and our own script averages over energy, so counts and shares are approximate.", "A shell's centre is the mean energy of the middle 80% of its filled states, over all its element's atoms, and its marks are the means around their 10% and 90% points. Its count includes its share of the bonds, so a formally empty shell has one too.", "In our tests against measurement (in arXiv:1505.05245 and arXiv:2007.11150), r²SCAN put the d states of Zn and Cd 1.6 to 3.2 eV too high.", "Energies are from the Fermi level, and states are counted down to −12 eV, or −17 for Hf 5d and Zn 3d. A shell may have gaps between its marks, so its centre is a mean and needn't be a level. Weight in a distant band can pull a mark far out, and the centre too.", "Densities of states are of both spins, and are converged to about 5%, except beside narrow peaks and in dips. Those at the Fermi level are averaged over about 0.1 eV, so beside a steep edge they take in its tail.", "The rest of the states lies in shells that aren't named, such as most elements' outer s, or in no orbital, as between the atoms. Most metals' empty p shells aren't projected on, so their neighbours' counts and shares take in part of that weight.", "These states are calculated without spin–orbit coupling, which would split Hf 5d.", "The remaining notes are on the crystal's structure and ground state.", "r²SCAN can give a metal moments that are too large, or that the real one lacks, and can choose the wrong order."], "caution": "The crystal's structure or ground state is in some doubt; see the notes after the results.", "structure": {"cell": {"a": 3.275, "c": 10.049}, "sites": [["Hf", "1a", 0, 0, 0], ["Hf", "1a", 0, 0, 0.3414], ["Hf", "1b", 0.5, 0.5, 0.5408], ["Pd", "1a", 0, 0, 0.7038], ["Pd", "1b", 0.5, 0.5, 0.167], ["Zn", "1b", 0.5, 0.5, 0.8364]], "relaxed_in": "r²SCAN", "starting_structure": "a calculated one from the Open Quantum Materials Database"}, "values": {"filled_shells": {"Hf 5d": {"electrons_per_atom": 3.1, "centre_eV": -1.95, "lower_mark_eV": -4.7, "upper_mark_eV": -0.3}, "Pd 4d": {"electrons_per_atom": 9.3, "centre_eV": -3.72, "lower_mark_eV": -4.8, "upper_mark_eV": -2.1}, "Zn 3d": {"electrons_per_atom": 9.9, "centre_eV": -7.53, "lower_mark_eV": -7.7, "upper_mark_eV": -7.2}}, "states_at_the_fermi_level_per_eV_per_atom": 0.54, "mean_states_per_eV_per_atom_in_ranges_from_the_fermi_level": {"−1.5 to 0 eV": 0.84, "−0.3 to 0 eV": 0.67, "0 to 0.3 eV": 0.5, "0 to 1.5 eV": 0.5}, "shares_at_the_fermi_level_percent": {"Hf 5d": 62, "Pd 4d": 13, "the rest": 24}, "states_at_the_fermi_level_per_eV_per_atom_of_its_element": {"Hf 5d": 0.67, "Pd 4d": 0.22, "Zn 3d": 0.009}}, "ground_state": {"method": "r²SCAN", "program": "our DFT code", "energy_above_hull_meV_per_atom": 43, "magnetic_order": "ferromagnetic", "kind_of_order_is_decided_in_this_method": false}, "notes_on_the_results": {"notes": ["Within 1.5 eV of the Fermi level the density of states, per eV and atom and averaged over about 0.1 eV, is highest (1.13) at −0.70 eV. It stays above half of that from −1.48 to −0.03 eV. Within 1.5 eV of the Fermi level it is lowest (0.42) at +1.10 eV.", "The remaining notes are on the crystal's structure and ground state.", "The magnetic order is undecided, since the lowest states are too close to rank with confidence."]}, "run_times": {"this_property": ["Our DFT code, r²SCAN single point with density of states (6 atoms, 484 k-points, 2,800-point k-mesh for the density of states, spin-polarised): 76 s on 16 vCPUs (AMD EPYC)."]}}